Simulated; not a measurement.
{"material": "amorphous Y₀.₈Be₀.₂O₁.₄ on Si", "family": "amorphous insulators on silicon, germanium and other cubic channels", "design": {"channel": "Si", "host": "Y", "guest": "Be", "share": 0.2, "nitrogen": 0}, "what": "one cell of amorphous Y₀.₈Be₀.₂O₁.₄", "formula": "Be9Y36O63", "method": "Quenched from the melt with the learned potential PET-MAD, which also gave the vibrations, and relaxed with its cell in r²SCAN (our DFT code). The gap with vibrations is from one snapshot, so its difference from the gap at rest is noisy. A gap is at Γ. It passes over one filled level for every 20 anions, and up to as many empty ones that are spread over fewer than ten atoms. The optical permittivity is from r²SCAN in VASP.", "check_against_measurements": {"summary": "This method failed its check, against internal photoemission from one group on 12 channels and photoemission from seven groups on silicon. Between channels, a change in the insulator's conduction edge over the channel's valence edge was 0.68 eV off (root mean square), where 0.5 was allowed and predicting no change gives 0.70. A change of insulator was 0.69 eV off for electrons, against 0.64, and 0.87 for holes, against 0.92. Without silica, both were about twice as far off as predicting no change. Against internal photoemission, the conduction edges of insulators other than silica lay 0.5 eV too low on silicon, on average, and 0.5 eV too high on germanium. Barriers for holes were 0.7 eV too high on average, and Al₂O₃'s and HfO₂'s on silicon 0.9 to 2.3 eV too high. Nine of the alloy channels weren't compared, SiGe among them. The channel's gap, which the barrier for electrons subtracts, is unchecked, as are the density, the permittivity and the bonds.", "properties": {}}, "caveats": ["By our own rule, a cell is partly crystallised if its cations' strongest Bragg peak is over half a perfect crystal's. Glassy ones have 0.15 to 0.4 of it, and some lie between.", "The hybrid's gaps of these glasses can miss those of real films by about 2 eV either way. Silica's is 9.9 eV against a measured 8.9 (Afanas'ev and Stesmans, 2000)."], "quench_ps": 13.8, "partly_crystallised": false, "density_g_cm3": 4.715, "optical_permittivity_zz": 3.641, "gap_ev": {"r2scan": 4.249, "hse06": 5.245, "dielectric_dependent_pbe0": 6.199, "dielectric_dependent_pbe0_with_vibrations": 5.885}, "cations": {"Be": {"anions_around": 3.444, "median_bond_angstrom": 1.586}, "Y": {"anions_around": 6.25, "median_bond_angstrom": 2.296}}, "largest_force_left_ev_angstrom": 0.053, "structure_from_learned_potential": {"lattice_angstrom": [[11.491, 0.0, 0.0], [0.0, 11.491, 0.0], [0.0, 0.0, 11.491]], "sites_fractional": [["O", 0.9821, 0.9836, 0.7042], ["O", 0.382, 0.2639, 0.7927], ["Be", 0.0847, 0.2619, 0.6788], ["O", 0.6149, 0.4844, 0.9631], ["O", 0.1699, 0.9803, 0.4486], ["Y", 0.9306, 0.5583, 0.9996], ["O", 0.9504, 0.2272, 0.6465], ["Y", 0.8386, 0.8657, 0.6389], ["O", 0.5448, 0.0082, 0.0348], ["Y", 0.2717, 0.8429, 0.5455], ["O", 0.6467, 0.6442, 0.3447], ["Y", 0.7108, 0.4716, 0.7809], ["O", 0.797, 0.6447, 0.8694], ["Y", 0.6203, 0.6807, 0.9468], ["O", 0.7021, 0.1861, 0.9408], ["Y", 0.6006, 0.3623, 0.4037], ["O", 0.1703, 0.1683, 0.6122], ["Y", 0.3072, 0.4706, 0.3832], ["Y", 0.8689, 0.3823, 0.5553], ["O", 0.6079, 0.1812, 0.2695], ["O", 0.9977, 0.1531, 0.3348], ["O", 0.5111, 0.232, 0.5323], ["Y", 0.2784, 0.1015, 0.7567], ["Y", 0.9754, 0.6331, 0.3025], ["Y", 0.7127, 0.7868, 0.2173], ["Y", 0.376, 0.899, 0.9659], ["O", 0.8133, 0.6021, 0.1836], ["O", 0.4477, 0.7569, 0.6039], ["Y", 0.8846, 0.235, 0.8342], ["O", 0.1013, 0.5553, 0.9176], ["Y", 0.6736, 0.1656, 0.5991], ["Y", 0.5174, 0.9115, 0.6936], ["Y", 0.2046, 0.6075, 0.0848], ["Be", 0.5263, 0.2683, 0.213], ["Be", 0.2155, 0.4384, 0.6004], ["O", 0.2029, 0.7303, 0.6849], ["O", 0.6875, 0.4508, 0.553], ["O", 0.9311, 0.0638, 0.929], ["O", 0.2991, 0.3444, 0.5378], ["Be", 0.7029, 0.5573, 0.2512], ["O", 0.8517, 0.3954, 0.9319], ["O", 0.9594, 0.7309, 0.7281], ["Y", 0.9608, 0.8712, 0.1274], ["Be", 0.924, 0.9804, 0.8222], ["O", 0.7476, 0.8041, 0.0269], ["O", 0.1054, 0.7562, 0.1953], ["O", 0.9828, 0.738, 0.4762], ["Be", 0.846, 0.6518, 0.7319], ["Be", 0.8386, 0.7791, 0.9174], ["O", 0.8811, 0.9545, 0.4673], ["Y", 0.1191, 0.1013, 0.983], ["O", 0.7656, 0.2392, 0.4556], ["O", 0.5744, 0.881, 0.302], ["Y", 0.2051, 0.4013, 0.856], ["O", 0.4976, 0.7904, 0.8511], ["O", 0.7373, 0.7059, 0.6536], ["O", 0.0984, 0.2221, 0.132], ["O", 0.799, 0.9888, 0.165], ["Y", 0.313, 0.1623, 0.4732], ["Y", 0.217, 0.9115, 0.2717], ["O", 0.1932, 0.545, 0.5102], ["Y", 0.447, 0.385, 0.6487], ["O", 0.5138, 0.2853, 0.0829], ["O", 0.2988, 0.429, 0.0322], ["Y", 0.733, 0.003, 0.9886], ["O", 0.8189, 0.895, 0.8392], ["Y", 0.1119, 0.7777, 0.8432], ["Y", 0.8025, 0.1308, 0.2961], ["O", 0.4745, 0.4959, 0.4756], ["O", 0.5393, 0.5471, 0.729], ["O", 0.2795, 0.7223, 0.937], ["O", 0.198, 0.9543, 0.8779], ["O", 0.0442, 0.5157, 0.1593], ["Y", 0.2882, 0.2626, 0.1617], ["O", 0.3444, 0.5799, 0.2187], ["Y", 0.4779, 0.4827, 0.112], ["Be", 0.0602, 0.1248, 0.2198], ["O", 0.7327, 0.2902, 0.7258], ["Y", 0.719, 0.3366, 0.0645], ["O", 0.1057, 0.23, 0.8337], ["Y", 0.4515, 0.7325, 0.2758], ["O", 0.3685, 0.8753, 0.1589], ["O", 0.1964, 0.3342, 0.311], ["O", 0.0847, 0.0063, 0.1601], ["O", 0.3002, 0.4891, 0.7196], ["Y", 0.0129, 0.3498, 0.2624], ["O", 0.8876, 0.8057, 0.2886], ["O", 0.4418, 0.0232, 0.8242], ["Y", 0.4911, 0.1759, 0.9304], ["O", 0.967, 0.7615, 0.9746], ["O", 0.8464, 0.275, 0.1874], ["O", 0.1021, 0.399, 0.669], ["O", 0.6799, 0.9855, 0.6432], ["Y", 0.3747, 0.6585, 0.7582], ["O", 0.4361, 0.3433, 0.2776], ["O", 0.6437, 0.4395, 0.2238], ["Be", 0.924, 0.8409, 0.4126], ["O", 0.9526, 0.4695, 0.4075], ["O", 0.5525, 0.6722, 0.1194], ["Y", 0.047, 0.6082, 0.606], ["O", 0.3052, 0.7828, 0.3783], ["O", 0.3097, 0.1339, 0.0074], ["O", 0.8787, 0.5221, 0.6873], ["Y", 0.4957, 0.022, 0.2167], ["O", 0.3643, 0.0075, 0.6019], ["Y", 0.0212, 0.0744, 0.5291], ["Y", 0.6024, 0.6256, 0.5438], ["O", 0.3311, 0.0991, 0.2852]]}, "structure_after_r2scan": {"lattice_angstrom": [[11.555, 0.118, -0.015], [0.118, 11.427, 0.062], [-0.015, 0.062, 11.443]], "sites_fractional": [["O", 0.9729, 0.9895, 0.7022], ["O", 0.3782, 0.2653, 0.7933], ["Be", 0.0876, 0.2672, 0.6731], ["O", 0.6163, 0.4836, 0.963], ["O", 0.1623, 0.9731, 0.4482], ["Y", 0.9315, 0.5551, 0.0009], ["O", 0.9561, 0.2344, 0.6428], ["Y", 0.838, 0.865, 0.636], ["O", 0.5442, 0.0053, 0.0347], ["Y", 0.2714, 0.8417, 0.5448], ["O", 0.6482, 0.6403, 0.3438], ["Y", 0.7129, 0.4708, 0.7811], ["O", 0.7986, 0.6432, 0.8705], ["Y", 0.6221, 0.6806, 0.9464], ["O", 0.6971, 0.1858, 0.9389], ["Y", 0.5993, 0.365, 0.4043], ["O", 0.1705, 0.1715, 0.6065], ["Y", 0.3064, 0.4726, 0.3835], ["Y", 0.8653, 0.3843, 0.5528], ["O", 0.6093, 0.1773, 0.2705], ["O", 0.9993, 0.1531, 0.3346], ["O", 0.5138, 0.2348, 0.535], ["Y", 0.278, 0.1022, 0.7538], ["Y", 0.9757, 0.6333, 0.304], ["Y", 0.712, 0.7847, 0.2168], ["Y", 0.3764, 0.8984, 0.9666], ["O", 0.814, 0.5982, 0.1834], ["O", 0.447, 0.7574, 0.6049], ["Y", 0.8913, 0.2338, 0.8306], ["O", 0.1018, 0.5561, 0.9181], ["Y", 0.676, 0.165, 0.5993], ["Y", 0.5161, 0.9123, 0.6911], ["Y", 0.2038, 0.6064, 0.0864], ["Be", 0.5277, 0.2671, 0.2152], ["Be", 0.2196, 0.4449, 0.6027], ["O", 0.2023, 0.7323, 0.6865], ["O", 0.6847, 0.4523, 0.5547], ["O", 0.9328, 0.0616, 0.9293], ["O", 0.3021, 0.3496, 0.5404], ["Be", 0.7035, 0.5538, 0.2493], ["O", 0.8529, 0.3922, 0.9318], ["O", 0.9586, 0.7297, 0.7303], ["Y", 0.9595, 0.8733, 0.1257], ["Be", 0.9202, 0.9797, 0.8226], ["O", 0.7476, 0.8027, 0.0266], ["O", 0.1053, 0.7559, 0.1966], ["O", 0.9729, 0.7397, 0.4794], ["Be", 0.8457, 0.6512, 0.7332], ["Be", 0.8385, 0.7775, 0.9177], ["O", 0.8767, 0.961, 0.462], ["Y", 0.1213, 0.1009, 0.9835], ["O", 0.7654, 0.2413, 0.4551], ["O", 0.5737, 0.8781, 0.3038], ["Y", 0.2081, 0.4003, 0.8552], ["O", 0.4964, 0.7903, 0.8505], ["O", 0.7364, 0.7059, 0.6544], ["O", 0.1007, 0.224, 0.1322], ["O", 0.797, 0.9896, 0.1636], ["Y", 0.3119, 0.1714, 0.4689], ["Y", 0.2164, 0.91, 0.2714], ["O", 0.1937, 0.5513, 0.5096], ["Y", 0.4489, 0.3869, 0.6505], ["O", 0.5128, 0.2832, 0.0845], ["O", 0.2988, 0.4278, 0.0336], ["Y", 0.7307, 0.0024, 0.9874], ["O", 0.818, 0.8947, 0.8388], ["Y", 0.1124, 0.7743, 0.8461], ["Y", 0.8038, 0.1286, 0.2984], ["O", 0.473, 0.5005, 0.4746], ["O", 0.5398, 0.5472, 0.7302], ["O", 0.2807, 0.7201, 0.9385], ["O", 0.1987, 0.9543, 0.8763], ["O", 0.0472, 0.5147, 0.162], ["Y", 0.2889, 0.2617, 0.1634], ["O", 0.3455, 0.5796, 0.2176], ["Y", 0.4778, 0.4817, 0.11], ["Be", 0.0601, 0.1256, 0.2183], ["O", 0.7386, 0.2893, 0.7234], ["Y", 0.7193, 0.333, 0.0637], ["O", 0.1082, 0.23, 0.8324], ["Y", 0.4526, 0.7298, 0.2755], ["O", 0.3693, 0.8752, 0.1597], ["O", 0.1994, 0.3271, 0.3196], ["O", 0.0829, 0.0067, 0.1588], ["O", 0.3019, 0.4924, 0.7203], ["Y", 0.0145, 0.3482, 0.2656], ["O", 0.8859, 0.8062, 0.2867], ["O", 0.4409, 0.0238, 0.8227], ["Y", 0.489, 0.1743, 0.9313], ["O", 0.966, 0.7593, 0.9761], ["O", 0.8486, 0.2751, 0.1887], ["O", 0.1071, 0.4041, 0.6697], ["O", 0.6776, 0.9838, 0.6413], ["Y", 0.3755, 0.66, 0.7602], ["O", 0.4364, 0.3414, 0.2806], ["O", 0.6428, 0.4374, 0.2224], ["Be", 0.9192, 0.8443, 0.4106], ["O", 0.9547, 0.47, 0.4089], ["O", 0.5524, 0.6716, 0.1181], ["Y", 0.0456, 0.6075, 0.6084], ["O", 0.3071, 0.7806, 0.3782], ["O", 0.3106, 0.1311, 0.0108], ["O", 0.8789, 0.5212, 0.6869], ["Y", 0.4948, 0.0209, 0.2172], ["O", 0.3619, 0.0081, 0.5989], ["Y", 0.0205, 0.0761, 0.5269], ["Y", 0.6012, 0.6281, 0.5445], ["O", 0.3304, 0.097, 0.2867]]}, "run_times": ["r²SCAN and HSE06 on the channel's crystal in our DFT code (8 atoms): 26 s on 16 vCPUs (Intel Xeon).", "melt, quench and vibrations of the glass with PET-MAD, 6 runs (108 atoms): 1,020 to 1,304 s each on 4 vCPUs (Intel Xeon).", "r²SCAN relaxation of the glass in our DFT code, 6 runs (108 atoms): 261 to 373 s each on 16 vCPUs (Intel Xeon).", "levels of the glass in our DFT code, once with HSE06 and twice with dielectric-dependent PBE0, 6 runs (108 atoms): 363 to 672 s each on 16 vCPUs (AMD EPYC, Intel Xeon).", "melt and quench of the insulator on the channel with PET-MAD, 10 runs (224 atoms): 457 to 1,661 s each on 16 vCPUs (AMD EPYC, Intel Xeon).", "r²SCAN relaxation of the stack in our DFT code, 10 runs (224 atoms): 122 to 315 s each on 16 vCPUs (AMD EPYC, Intel Xeon)."]}